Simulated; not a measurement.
{"formula": "NiCu", "space_group": "I4_1/amd", "property": "Bader charges", "method": {"name": "r²SCAN, with Bader's analysis of the density", "program": "our DFT code", "known_error": "In our tests on over 100 crystals, our DFT code's and VASP's mean charges of an element differed by 0.01 e in the median, and by about 0.3 e at most, in perchlorates, where our DFT code's match a calculation with all the electrons."}, "notes": ["A Bader charge is not an oxidation state: in a salt it's usually smaller, and in an alloy it also counts how the atoms share the space.", "Our own script averages the atoms' charges, and gives any maximum of the density on a bond between two like atoms of a non-metal or metalloid to those atoms.", "Electrons between the atoms, as in an electride, count as an atom's unless the density has a maximum there.", "The remaining notes are on the crystal's structure and ground state.", "r²SCAN can give a metal moments that are too large, or that the real one lacks, and can choose the wrong order."], "caution": "The crystal's structure or ground state is in some doubt; see the notes after the results.", "structure": {"origin_choice": 2, "cell": {"a": 3.544, "c": 6.956}, "sites": [["Ni", "4a", 0, 0.75, 0.125], ["Cu", "4b", 0, 0.25, 0.375]], "relaxed_in": "r²SCAN", "starting_structure": "a calculated one from the Alexandria database"}, "values": {"mean_charges_e": {"Ni": -0.02, "Cu": 0.02}, "mean_basin_volumes_Å3": {"Ni": 11.0, "Cu": 10.8}}, "ground_state": {"method": "r²SCAN", "program": "our DFT code", "energy_above_hull_meV_per_atom": 62, "magnetic_order": "ferromagnetic", "kind_of_order_is_decided_in_this_method": false}, "notes_on_the_results": {"notes": ["The remaining notes are on the crystal's structure and ground state.", "Another structure of this formula, one from the Materials Project in space group R-3m, lies 23 meV per atom below the crystal.", "The magnetic order is undecided, since the lowest states are too close to rank with confidence."]}, "run_times": {"this_property": ["Our DFT code, r²SCAN single point with Bader charges (4 atoms, 4,800 k-points, spin-polarised): 83 s on 4 vCPUs (AMD EPYC)."]}}